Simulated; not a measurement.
{"formula": "CaAl2", "space_group": "Fd-3m", "property": "electron–phonon coupling and superconductivity", "method": {"name": "Harmonic phonons and their coupling to the electrons by linear response in r²SCAN, without spin–orbit coupling, and then the isotropic Eliashberg equations, with an assumed μ* of 0.13, the conventional value (arXiv:cond-mat/9604124), which we take at the phonons' root mean square energy", "program": "dft", "known_error": "In our tests on 39 superconductors it gave 0.3 to 5.5 times the measured transition temperature, and typically 1.3 times, on 20 its λ was typically 1.5 times the value inferred from experiment, and a few metals that hardly superconduct, or don't, got transitions of up to 12 K."}, "notes": ["The mesh of phonons stands for a supercell 14 Å wide. The electrons' smearing of 0.4 eV, with which the phonons were calculated, can hide a weak charge-density wave. For the sums over the Fermi surface, the phonons and their coupling were interpolated onto a much denser mesh.", "A transition temperature of zero means that none was found down to 0.1 K."], "caution": "The crystal's structure or ground state is in some doubt; see the notes after the results.", "values": {"electron_phonon_coupling_lambda": 0.34, "lambda_by_the_element_that_moves": {"Ca": 0.1, "Al": 0.24}, "three_lowest_branches_share_of_lambda_percent": 15, "most_strongly_coupled_share_of_the_zone_that_gives_half_of_lambda_percent": 45, "superconducting_temperature_K": 0.0, "superconducting_temperature_at_other_mu_star_K": {"0.10": 0.35, "0.16": 0}, "superconducting_temperature_anisotropic_K": 0.0, "sommerfeld_coefficient_with_phonon_enhancement_mJ_per_K2_per_mol_of_formula_units": 3.9, "states_of_both_spins_at_fermi_level_per_eV_per_atom": 0.41, "plasma_energy_eV": 6.0, "root_mean_square_fermi_speed_1e6_m_per_s": 0.85, "coupling_weighted_logarithmic_mean_phonon_energy_meV": 25, "coupling_weighted_root_mean_square_phonon_energy_meV": 26, "lambda_times_mean_square_phonon_energy_meV2": 230, "phonon_energy_below_which_half_of_lambda_lies_meV": 26, "highest_phonon_energy_meV": 44}, "structure": {"origin_choice": 2, "cell": {"a": 7.983}, "sites": [["Ca", "8a", 0.125, 0.125, 0.125], ["Al", "16d", 0.5, 0.5, 0.5]], "relaxed_in": "r²SCAN", "starting_structure": "a measured one from the Crystallography Open Database"}, "ground_state": {"method": "r²SCAN", "program": "dft", "energy_above_hull_meV_per_atom": 0, "magnetic_order": "none"}, "notes_on_the_results": {"notes": ["With an eighth of the points on the mesh for the Fermi surface, λ comes out within 1%. The full mesh's density of states is within 3% of the converged one. The phonons' own mesh wasn't refined. At q = (0.5, 0.5, 0.5) in the reciprocal axes of the cell that is given, where a distortion would double the primitive cell, the phonons are merely interpolated, so an instability there could be missed.", "The remaining notes are on the crystal's structure and ground state.", "Learned potentials relaxed some other structures of this formula and put them higher, and DFT didn't calculate them, so one may still be lower."]}, "run_times": {"this_property": ["r²SCAN single point, 2 runs (6 atoms): 5 s (4×4×4 k-mesh) and 7 s (9×9×9 k-mesh) on 4 vCPUs (AMD EPYC).", "r²SCAN relaxation (6 atoms, 7×7×7 k-mesh, 2 steps): 7 s on 4 vCPUs (AMD EPYC).", "r²SCAN DFPT electron–phonon coupling with its ground state, Boltzmann resistivity and Eliashberg equations (6 atoms, 432 k-points, 16-point q-mesh, 16,000-point fine k- and q-mesh): 15 min on 16 vCPUs (AMD EPYC).", "Together these used 3.9 vCPU-hours."]}}